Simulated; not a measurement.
{"series": "RhCp(CO)* (Cp is cyclopentadienyl, C5H5), on the clean faces of conductors", "what_changes": "the face", "about": "These values are gathered from the members' own records, and the series may have further members that aren't given here. A pair of members is compared in the methods that have both. The methods disagree on it if two put it in opposite orders, each by more than any stated margin, and it's otherwise too close to tell if one is within that margin. Signs are counted likewise. A percentage is null where the mean size is within the margin. Agreement between methods doesn't show that they're right.", "quantities": [{"quantity": "the energy of Rh(solid) + 6 CH4(g) + H2O(g) → RhCp(CO)* + 10.5 H2(g), in eV", "methods_and_checks": ["Plane-wave PAW DFT. rev-vdW-DF2 made the structures and vibrations, from starts that learned potentials proposed, and r²SCAN+rVV10, optB88-vdW and RPBE are single points on those structures. optB88-vdW is close kin to rev-vdW-DF2, so their agreement shows little, and RPBE has no dispersion, so it binds large fragments too weakly. A star marks what is adsorbed. Each fragment is alone in its cell on a clean face, where a film that grows is crowded and rough. Energies are electronic, with no zero-point energy unless they say so. Against 9 binding energies of H, O and small molecules on Ru, Rh and Ir, derived from measurements, the mean absolute error was 0.33 eV (29% of the mean size) in rev-vdW-DF2, 0.49 (43%) in r²SCAN+rVV10, 0.33 (29%) in optB88-vdW and 0.29 (25%) in RPBE. In rev-vdW-DF2, all of them were too strong. RPBE's error is mostly that of NH₃ and two alkanes, which it binds too weakly or not at all. In rev-vdW-DF2, 7 differences between them of over 0.2 eV (0.61 on average) were 25% off, and 100% had the right sign. So rev-vdW-DF2 missed our pass mark (0.2 eV and 25%, with differences under 50% off and 85% right in sign). Trends between faces are barely tested. No measured case had a halogen, a precursor or a large ligand, or was on Mo or a compound. In all 26 whole reactions that were checked against tabulated enthalpies (of metal halides, carbonyls and RuO₄), all four methods put the way from the gaseous precursor to the film too far uphill, by a mean 1.6 to 1.9 eV a molecule (47% to 57% of the mean size). Their spread doesn't show this error, and how it's shared among the steps is unknown."], "members": [{"member": "MnP-type RhSi(011)", "rev-vdW-DF2": 6.04, "r²SCAN+rVV10": 6.79, "optB88-vdW": 5.97, "RPBE": 7.56}, {"member": "Rh(100)", "note": "It has a ligand that touches its Rh only by another atom than the usual C, which is 2.82 Å away. It has a ring that lies on the slab, and holds its Rh by only one carbon, so it's well on the way to splitting.", "rev-vdW-DF2": 5.02, "r²SCAN+rVV10": 5.47, "optB88-vdW": 5.05, "RPBE": 7.52}, {"member": "Rh(111)", "note": "It has a ring that lies on the slab, and holds its Rh by only one carbon, so it's well on the way to splitting.", "rev-vdW-DF2": 5.73, "r²SCAN+rVV10": 6.28, "optB88-vdW": 5.7, "RPBE": 8.01}, {"member": "Rh(211)", "note": "It has a ring that lies on the slab, and holds its Rh by only one carbon, so it's well on the way to splitting. In DFT 1 of its 5 starts didn't stay whole, and the lowest of those became Rh(CO)* + (Cp)*, so this minimum may be a high and short-lived one, whose energy is no guide to how strongly the face binds it.", "rev-vdW-DF2": 4.49, "r²SCAN+rVV10": 5.03, "optB88-vdW": 4.49, "RPBE": 6.66}, {"member": "RhAl(110)", "rev-vdW-DF2": 5.98, "r²SCAN+rVV10": 6.72, "optB88-vdW": 5.87, "RPBE": 7.55}], "agreement": {"margin": 0.05, "all methods but RPBE": {"on_each_member's_sign": {"agree": 5, "disagree": 0}, "on_each_pair's_order": {"agree": 10, "disagree": 0}}, "all methods": {"on_each_member's_sign": {"agree": 5, "disagree": 0}, "on_each_pair's_order": {"agree": 5, "disagree": 2, "too_close_to_tell": 3}}, "r²SCAN+rVV10 against rev-vdW-DF2": {"on_each_member's_sign": {"agree": 5, "disagree": 0}, "on_each_pair's_order": {"agree": 10, "disagree": 0}, "mean_difference": 0.606, "mean_absolute_difference_as_percent_of_the_mean_size": 11.1, "mean_absolute_difference_in_changes_between_members_as_percent_of_their_mean_size": 19.7}, "optB88-vdW against rev-vdW-DF2": {"on_each_member's_sign": {"agree": 5, "disagree": 0}, "on_each_pair's_order": {"agree": 10, "disagree": 0}, "mean_difference": -0.036, "mean_absolute_difference_as_percent_of_the_mean_size": 0.9, "mean_absolute_difference_in_changes_between_members_as_percent_of_their_mean_size": 8.6}, "RPBE against rev-vdW-DF2": {"on_each_member's_sign": {"agree": 5, "disagree": 0}, "on_each_pair's_order": {"agree": 5, "disagree": 2, "too_close_to_tell": 3}, "mean_difference": 2.01, "mean_absolute_difference_as_percent_of_the_mean_size": 36.8, "mean_absolute_difference_in_changes_between_members_as_percent_of_their_mean_size": 65.8}}}]}